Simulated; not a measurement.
{"material": "amorphous La₆₁Ti₃₉ oxide", "nominal_atomic_percent": {"La": 22.63, "O": 62.89, "Ti": 14.47}, "how_its_cells_were_made": "The learned potential PET-MAD-S 1.6 cooled 6 melts of about 97 atoms (starting temperature 3500 to 4200 K) at 77 to 93 K/ps, with its pressure corrected to DFT's, to 45% of their starting temperature, and then to 300 K in a few ps. VASP, in r²SCAN+rVV10 without spin, then relaxed each glass's atoms and volume at 0 K. Springs kept the hot anions from pairing. So fast a quench leaves more disorder than a real glass has, and the composition may really crystallise or unmix.", "cell": "Number 4 of 6. One cell's values scatter about the glass's.", "atoms_in_the_cell": {"La": 22, "O": 61, "Ti": 14}, "structure": {"method": "A learned potential's quench, last relaxed in r²SCAN+rVV10 by our DFT code.", "cubic_cell_side_angstrom": 11.155, "positions_angstrom": {"La": [[10.41, 3.32, 4.7], [9.71, 8.41, 2.19], [0.7, 0.95, 7.27], [5.85, 10.57, 1.35], [4.29, 1.85, 8.3], [3.34, 2.92, 4.71], [6.81, 4.13, 5.37], [2.25, 4.84, 10.72], [1.9, 6.08, 3.07], [7.78, 8.26, 10.47], [8.92, 10.96, 4.71], [7.78, 6.31, 7.82], [0.36, 7.79, 9.76], [3.97, 9.25, 4.04], [4.03, 8.6, 9.31], [9.74, 4.94, 1.21], [9.54, 0.67, 0.63], [7.23, 3.4, 10.16], [1.08, 0.03, 3.24], [4.43, 2.66, 1.24], [5.34, 6.34, 1.19], [1.75, 5.26, 6.98]], "O": [[8.46, 3.92, 3.38], [9.05, 4.84, 9.39], [2.99, 10.32, 1.92], [0.6, 5.46, 9.08], [9.66, 7.18, 0.23], [6.74, 1.55, 8.56], [4.55, 0.48, 3.79], [5.34, 2.23, 5.95], [1.42, 4.43, 4.79], [1.43, 7.02, 0.55], [6.52, 4.23, 1.33], [0.39, 7.22, 5.75], [4.2, 0.5, 10.95], [9.85, 9.89, 9.76], [6.56, 1.56, 0.95], [6.77, 6.5, 5.62], [4.35, 4.99, 5.54], [2.61, 1.99, 6.6], [10.03, 10.61, 2.7], [0.83, 4.44, 1.73], [2.15, 9.47, 10.64], [0.13, 9.56, 7.3], [9.63, 7.66, 8.25], [7.54, 7.09, 2.39], [5.73, 2.92, 3.51], [2.28, 2.13, 2.7], [6.82, 0.04, 5.86], [11.12, 3.38, 10.74], [6.34, 4.41, 7.9], [0.12, 3.39, 7.39], [2.2, 0.63, 9.07], [7.48, 9.07, 8.06], [10.97, 1.04, 5.08], [2.11, 7.87, 7.98], [2.99, 7.42, 5.44], [9.26, 5.37, 5.89], [10.43, 6.23, 3.34], [0.95, 8.71, 2.62], [2.05, 10.01, 5.38], [5.58, 8.69, 11.12], [2.4, 2.42, 0.05], [7.56, 1.17, 3.44], [8.71, 2.88, 0.86], [3.35, 4.41, 8.37], [8.44, 2.49, 6.08], [9.18, 11.14, 7.17], [4.94, 6.78, 7.72], [0.76, 0.59, 0.74], [4.83, 10.51, 8.03], [3.51, 7.75, 2.1], [3.97, 6.38, 10.23], [5.19, 7.08, 3.83], [4.9, 3.67, 10.21], [6.6, 6.07, 10.0], [10.72, 2.14, 2.46], [6.49, 9.44, 3.47], [8.87, 8.25, 4.66], [9.37, 2.18, 8.95], [8.1, 9.92, 0.83], [5.41, 8.76, 5.93], [3.56, 4.88, 1.75]], "Ti": [[4.78, 6.72, 5.81], [6.17, 9.94, 7.03], [2.22, 8.71, 1.28], [8.27, 1.55, 7.64], [7.39, 2.87, 2.27], [1.52, 8.57, 6.38], [5.97, 1.2, 4.54], [9.53, 9.5, 8.07], [9.95, 6.76, 5.0], [6.91, 7.74, 3.95], [4.94, 5.25, 8.96], [10.55, 3.88, 9.08], [2.39, 0.37, 10.83], [1.0, 2.59, 1.42]]}}, "density": {"method": "The volume that VASP's r²SCAN+rVV10 gave after the learned potential's quench.", "known_error": "It was 4% from the measured density (root mean square) in 45 oxide glasses and dense films.", "g_per_cm3": 5.63}, "thermal_conductivity": {"method": "Calculated by the harmonic theory of Allen and Feldman, in r²SCAN+rVV10 without spin, by our plane-wave PAW DFT code. That relaxed the cell's atoms again at its volume, to 0.003 eV/Å, and found its force constants by perturbation theory, at 500 eV and Γ. They were interpolated to 4×4×4 wavevectors, with the long-ranged forces of the Born charges. A mode's diffusivity sums its couplings to the others by the heat flux, and we gave that sum's delta function a Gaussian's standard deviation of 0.98 meV, which is four spacings of the lower half of the modes. The modes have Bose–Einstein statistics, and the structure is frozen at every temperature. Anharmonicity, the long free paths of sound waves, any electrons' heat and a film's interfaces are left out.", "known_error": "It usually reads low, and it failed its check on films. For about 55 bulk oxide glasses at room temperature, it gave a median 0.8 of the measured value, and 0.65 to 1.1 for eight in ten. About a quarter of those were measured as diffusivities, which we multiplied by our own heat capacities. For 19 oxide and nitride films the median was 0.8 too, but that range was 0.5 to 1.6, and it predicted the changes between one laboratory's films no better than assuming none. In–Zn and In–Ga–Zn oxides read 0.45 to 0.75, and no oxide of Hf or Zr could be checked. Other temperatures are nearly unchecked, and the cold values can be much lower still, as Si₃N₄'s was at 100 K.", "at_300_k_w_per_m_k": 0.803, "along_x_y_and_z_at_300_k_w_per_m_k": [0.876, 0.775, 0.758], "by_temperature_w_per_m_k": {"100 K": 0.425, "150 K": 0.576, "200 K": 0.681, "250 K": 0.753, "300 K": 0.803, "400 K": 0.864, "500 K": 0.898, "600 K": 0.918}}, "dielectric_response": {"method": "Perturbation theory in r²SCAN+rVV10 by our DFT code, on a shifted 2×2×2 mesh, with the ions' part from the harmonic modes at Γ. One soft mode can dominate that part in a cell.", "known_error": "These weren't themselves checked against measurements. In 356 oxide cells both constants were a median 2% above those of a method in VASP, whose static constant erred by about 25% against measured oxides. That one was 1.6 to 1.8 times too high for five of nine films with much La or Zr, and only 0.4 to 0.6 of the four highest measured constants, those of Nb₂O₅, SrTa₂O₆, LaLuO₃ and a bismuth borate.", "electronic_dielectric_constant": 4.57, "static_dielectric_constant": 30.0, "mean_born_charges_e": {"La": 4.25, "O": -2.57, "Ti": 4.52}}, "run_times": ["r²SCAN+rVV10 relaxation, perturbation theory with a field and Allen–Feldman sums in our DFT code (97 atoms): 621 s on 16 vCPUs (AMD EPYC)."]}